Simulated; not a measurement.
{"formula": "CaAgBr4", "space_group": "P2_1/c", "property": "magnetic ground state among collinear orders", "method": {"name": "r²SCAN+rVV10", "program": "dft", "known_error": "On insulators without a U in our tests, it told rightly whether a magnet has a net moment or is an antiferromagnet in 124 of 135, missed measured ordered moments by 0.4 μB on average, and gave an order to 9 of 22 that really have none. Its competing phases and elements may have used any of our builds. Put on one zero, their energies agreed within 0.13 meV per atom in nine of ten, but about one magnetic run in fifty ended in another state."}, "notes": ["The moments are spins alone, and a site's is that within a sphere whose radius is about 0.4 of its atom's shortest bond.", "A label such as Br1 counts that element's sites, in the structure's order.", "Without a U, the gap in r²SCAN+rVV10 of a compound with moments on an open d shell can be several times too narrow."], "caution": "Some of these results are doubtful; see the notes after them.", "structure": {"cell": {"a": 6.856, "b": 4.182, "c": 12.723, "beta": 102.39}, "sites": [["Ag", "2a", 0, 0, 0], ["Ca", "2d", 0.5, 0, 0.5], ["Br", "4e", 0.1069, 0.0809, 0.3719], ["Br", "4e", 0.3658, 0.4986, 0.626]], "relaxed_in": "r²SCAN+rVV10", "starting_structure": "a calculated one from the Alexandria database"}, "values": {"magnetic_order": "antiferromagnetic", "kind_of_order_is_decided_in_this_method": true, "net_moment_μB_per_formula_unit": 0.0, "site_moments_μB": {"Ag": [0.3, -0.3], "Br1": [0.13, -0.13], "Br2": [0.11, -0.11]}, "list_of_orders": [{"order": "the ground state's order (spins opposed in none of the Ag–Ag pairs at 4.18 Å, none at 6.70 Å and all at 6.86 Å)", "energy_meV_per_magnetic_atom": -8.2}, {"order": "spins opposed in all of the Ag–Ag pairs at 4.18 Å, half at 6.70 Å and none at 6.86 Å", "energy_meV_per_magnetic_atom": -5.8}, {"order": "spins opposed in none of the Ag–Ag pairs at 4.18 Å, half at 6.70 Å and all at 6.86 Å", "energy_meV_per_magnetic_atom": -5.0}, {"order": "spins opposed in none of the Ag–Ag pairs at 4.18 Å, all at 6.70 Å and none at 6.86 Å", "energy_meV_per_magnetic_atom": -2.3}, {"order": "parallel spins", "energy_meV_per_magnetic_atom": 0}]}, "ground_state": {"method": "r²SCAN+rVV10", "program": "dft", "energy_above_hull_meV_per_atom": 33}, "notes_on_the_results": {"notes": ["By their coarse meshes of k-points, the list's energies can be several meV off.", "Spins are parallel out to 6.70 Å, and opposed in all of the Ag–Ag pairs at 6.86 Å and in all at 8.03 Å. The spins form alternating (100) layers, 6.7 Å apart.", "This is the lowest state found from 14 collinear starts. The list's distances and energies, per Ag, are from rougher runs with fewer k-points, on the structure relaxed from parallel spins. With the two compared states relaxed and with the full k-points, this state lies 8.3 meV per Ag below parallel spins. The list leaves out further states, from −1.7 up."]}}